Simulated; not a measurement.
{"formula": "CsAg5F8", "space_group": "C2/m", "property": "Bader charges", "method": {"name": "r²SCAN, with Bader's analysis of the density", "program": "our DFT code", "known_error": "In our tests on over 100 crystals, our DFT code's and VASP's mean charges of an element differed by 0.01 e in the median, and by about 0.3 e at most, in perchlorates, where our DFT code's match a calculation with all the electrons."}, "notes": ["Sites are numbered by element in the order of the structure's list, and are given only where an element's atoms differ by 0.05 e or more.", "A Bader charge is not an oxidation state: in a salt it's usually smaller, and in an alloy it also counts how the atoms share the space.", "Our own script averages the atoms' charges, and gives any maximum of the density on a bond between two like atoms of a non-metal or metalloid to those atoms.", "Electrons between the atoms, as in an electride, count as an atom's unless the density has a maximum there.", "The remaining notes are on the crystal's structure and ground state.", "Without a U, r²SCAN can turn an insulating oxide or halide with moments into a metal.", "r²SCAN can give a metal moments that are too large, or that the real one lacks, and can choose the wrong order."], "caution": "The crystal's structure or ground state is in some doubt; see the notes after the results.", "structure": {"cell": {"a": 16.504, "b": 3.669, "c": 7.913, "beta": 106.19}, "sites": [["Cs", "2a", 0, 0, 0], ["Ag", "2d", 0, 0.5, 0.5], ["Ag", "4i", 0.1614, 0, 0.4303], ["Ag", "4i", 0.1995, 0, 0.8297], ["F", "4i", 0.0736, 0, 0.6657], ["F", "4i", 0.2849, 0, 0.3492], ["F", "4i", 0.3279, 0, 0.9928], ["F", "4i", 0.4274, 0, 0.6884]], "relaxed_in": "r²SCAN", "starting_structure": "a calculated one from the Alexandria database"}, "values": {"mean_charges_e": {"Cs": 0.92, "Ag": 0.96, "F": -0.71}, "charges_of_unlike_sites_e": {"Ag1": 1.08, "Ag2": 0.79, "Ag3": 1.07}, "mean_basin_volumes_Å3": {"Cs": 33.0, "Ag": 17.3, "F": 13.8}}, "ground_state": {"method": "r²SCAN", "program": "our DFT code", "energy_above_hull_meV_per_atom": 64, "magnetic_order": "ferromagnetic", "kind_of_order_is_decided_in_this_method": false}, "notes_on_the_results": {"notes": ["The remaining notes are on the crystal's structure and ground state.", "The magnetic order is undecided, since the lowest states are too close to rank with confidence.", "The ground state's Fermi level lies about 0.4 eV below a gap of about 1.4 eV, with 2 holes between them for every 14 atoms."]}, "run_times": {"this_property": ["Our DFT code, r²SCAN single point with Bader charges (14 atoms, 450 k-points, spin-polarised): 84 s on 16 vCPUs (Intel Xeon)."]}}